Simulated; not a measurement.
{"formula": "Cs2CuCrS4", "space_group": "C2/c", "property": "relaxed structure and formation energy", "method": {"name": "r²SCAN+rVV10", "program": "dft"}, "notes": ["A learned potential took the relaxation's first steps, and DFT finished it. No distortion of lower symmetry was looked for, except any that an order of spins or orbitals brings, so the crystal may be unstable against one.", "The hull is built from a list of measured and predicted phases of these elements, in the same method. Most of those were relaxed by a learned potential and then loosely by DFT, which in a few left the potential's cell as it was.", "In our tests the cohesive energies of 22 transition metals missed by 0.4 eV per atom on average, and a compound carries its elements' errors in proportion.", "A label such as S1 counts that element's sites, in the structure's order.", "The formation energy is relative to bcc Cs, fcc Cu, antiferromagnetic bcc Cr and orthorhombic S₈.", "Its gap is called direct or indirect in the zone of the magnetic cell, which is twice as large as the crystal's primitive cell and folds its bands.", "r²SCAN+rVV10 can choose the wrong magnetic order, or give one to a crystal that really has none."], "caution": "Some of these results are doubtful; see the notes after them.", "values": {"formation_energy_eV_per_atom": -1.025, "energy_above_hull_meV_per_atom": 7, "cohesive_energy_eV_per_atom": 3.74, "band_gap_eV": 0.28, "gap_is_direct": false, "least_direct_gap_eV": 0.33, "density_g_per_cm3": 3.83, "volume_Å3_per_atom": 27.61, "magnetic_order": "antiferromagnetic", "kind_of_order_is_decided_in_this_method": true, "net_moment_μB_per_formula_unit": 0.0, "dimensions_of_bonding": 3, "is_polar": false, "nearest_neighbours_Å": {"Cr–S": 2.14, "Cu–S": 2.26, "Cs–S": 3.41}, "neighbours": {"Cs": "9 S at 3.41 to 4.02 Å and 1 Cs at 4.01 Å [1 more S at 4.53 Å]", "Cu": "4 S (2 at 2.26 and 2 at 2.27 Å) and 2 Cr at 2.65 and 2.66 Å [CuS₄ tetrahedron, angles 102 to 114°]", "Cr": "4 S (2 at 2.14 and 2 at 2.15 Å) and 2 Cu at 2.65 and 2.66 Å [CrS₄ tetrahedron]", "S1": "1 Cr at 2.15 Å, 1 Cu at 2.26 Å (Cr–S–Cu 74°) and 4 Cs at 3.41 to 3.61 Å", "S2": "1 Cr at 2.14 Å, 1 Cu at 2.27 Å (Cr–S–Cu 74°) and 5 Cs at 3.61 to 4.02 Å"}, "lowest_mixture_of_other_formulas": [{"formula": "Cs2Cu2CrS4", "space_group": "P4_2/mcm", "share_of_atoms": 0.562, "formation_energy_eV_per_atom": -0.969, "structure_is_by_analogy": true}, {"formula": "Cs2S3", "space_group": "Cmc2_1", "share_of_atoms": 0.219, "formation_energy_eV_per_atom": -1.021, "structure_is_from": "the Materials Project"}, {"formula": "CsCr3S5", "space_group": "C2/m", "share_of_atoms": 0.169, "formation_energy_eV_per_atom": -1.2, "structure_is_by_analogy": true}, {"formula": "Cs3CrS4", "space_group": "Pnma", "share_of_atoms": 0.05, "formation_energy_eV_per_atom": -1.216, "structure_is_from": "Alexandria"}], "energy_above_that_mixture_meV_per_atom": 7}, "structure": {"cell": {"a": 14.192, "b": 5.305, "c": 13.302, "beta": 118.12}, "sites": [["Cs", "8f", 0.1747, 0.2353, 0.0952], ["Cu", "4e", 0, 0.9982, 0.25], ["Cr", "4e", 0, 0.4977, 0.25], ["S", "8f", 0.0613, 0.2699, 0.6618], ["S", "8f", 0.1277, 0.268, 0.3702]], "relaxed_in": "r²SCAN+rVV10", "before_relaxation": {"source": "a calculated one from the Alexandria database", "space_group": "Fddd", "origin_choice": 2, "cell": {"a": 5.492, "b": 14.167, "c": 24.715}, "sites": [["Cs", "16g", 0.125, 0.125, 0.3013], ["Cu", "8a", 0.125, 0.125, 0.125], ["Cr", "8b", 0.125, 0.125, 0.625], ["S", "32h", 0.1048, 0.287, 0.8254]]}}, "notes_on_the_results": {"notes": ["The crystal's relaxation began in space group Fddd with 16 atoms in the primitive cell, and didn't keep that symmetry.", "Through its 4 S, Cu shares edges with 2 Cr. Through its 4 S, Cr shares edges with 2 Cu. That count leaves out Cs.", "Another structure of this formula, one built by analogy with a form of Tl₂CuCrS₄, in space group Fddd, is level with the crystal, and its volume is about 2% larger.", "Against the structure on which the magnetic orders were first compared, the lowest one's relaxation strains the crystal by up to 4.6% and shifts atoms by up to 0.78 Å.", "Calculated moments can open a gap as narrow as this crystal's in one that is really a metal, as r²SCAN's do in TaSe₂, though a real gap may also be wider."], "on_the_method": {"known_error": "On compounds with a large volume per atom in our tests, it missed measured formation enthalpies by 0.06 eV per atom and volumes by 1.7% on average. Its competing phases and elements may have used any of our builds. Put on one zero, their energies agreed within 0.13 meV per atom in nine of ten, but about one magnetic run in fifty ended in another state."}}, "run_times": {"relaxation_and_ground_state": ["The learned potential PET-OMat, first guess at the structure, which DFT may not use (16 atoms): 9 s on 4 vCPUs (AMD EPYC).", "r²SCAN+rVV10 single point, 2 runs (16 atoms): 62 s (80 k-points, light settings) and 88 s (20 k-points, spin-polarised) on 4 vCPUs (Intel Xeon).", "r²SCAN+rVV10 single point, 21 runs (spin-polarised): from 10 s (16 atoms, 80 k-points, light settings) to 6.3 min (32 atoms, 112 k-points) on 16 vCPUs (Intel Xeon), summing to 32 min.", "r²SCAN+rVV10 relaxation, 2 runs (spin-polarised): 37 s (16 atoms, 80 k-points, 5 steps) and 3.6 min (32 atoms, 24 k-points, 10 steps) on 16 vCPUs (Intel Xeon).", "r²SCAN+rVV10 single point with band energies, 3 runs (32 atoms, 180 k-points, spin-polarised): from 3.3 min (bands at 44 k-points) to 10 min (bands at 116 k-points) on 16 vCPUs (Intel Xeon), summing to 19 min.", "Together these used 15 vCPU-hours."]}}